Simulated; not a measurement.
{"formula": "PbTe", "space_group": "Fm-3m", "property": "the optical frequencies, with the atoms that move in each", "method": {"name": "lattice dynamics at Γ, starting from the crystal as relaxed in BLYP", "program": "our DFT code", "run_in": "BLYP", "as_run": ["Our DFT code calculated the vibrations at Γ by perturbation theory in BLYP, for the relaxed crystal."], "by_quantity": ["highest phonon at Γ without LO–TO splitting: BLYP; negative for an imaginary frequency, so the structure is unstable in this method"], "in_general": "The harmonic frequencies at the zone centre of the primitive cell are calculated in the ground state's own method and magnetic order, for a metal or an insulator. They leave out the longitudinal shift, anharmonicity and the rest of the zone, so they can't show that a crystal is stable. Against 15 or more crystals' measurements, r²SCAN's and HSE06's highest frequency was typically 2 or 3% off, more if soft. Our DFT code gives the force constants, or VASP the forces on displaced atoms, from which our own scripts take them. The scripts impose the crystal's symmetry and the acoustic sum rule, and find the modes.", "caveats": ["An imaginary frequency means that in BLYP the crystal would distort along that vibration."]}, "notes": ["Our DFT code calculated the vibrations at Γ by perturbation theory in BLYP, for the relaxed crystal."], "caution": "Some of these results are doubtful; see the notes after them.", "values": {"lowest_optical_vibration_at_Γ_in_cm⁻¹": -41, "highest_vibration_at_Γ_without_the_longitudinal_shift_in_cm⁻¹": -41}, "structure": {"cell": {"a": 6.736}, "sites": [["Pb", "4a", 0, 0, 0], ["Te", "4b", 0.5, 0.5, 0.5]], "relaxed_in": "BLYP", "starting_structure": "a measured one from the Crystallography Open Database"}, "notes_on_the_results": {"notes": ["Optical vibrations at Γ in cm⁻¹: 41i (×3). Its kinetic energy is 62% Te and 38% Pb. In a polar crystal these are the transverse frequencies.", "An imaginary frequency means that in BLYP the crystal would distort along that vibration. Moving the atoms along the vibration at 41i cm⁻¹ would lower the space group to I4mm, R3m or Imm2, or further, depending on how its components are combined.", "With an imaginary vibration, no element's frequency in step with its copies is given, nor the root mean square of all."]}, "run_times": {"this_calculation": ["Our DFT code, BLYP DFPT Γ-point phonons with their ground state (2 atoms, 7×7×7 k-mesh): 17 s on 4 vCPUs (Intel Xeon)."]}}